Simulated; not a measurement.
{"material": "rutile TiO₂ with 1 Be for Ti and 2 interstitial H in 16 formula units, in the lowest arrangement found, stress-free", "wanted": "its energy against competing phases", "series": ["rutile TiO₂ with 1 Be for Ti in 16 formula units, made neutral, in the lowest arrangement found, stress-free: what makes it neutral changes", "rutile TiO₂ with 1 M for Ti and 2 interstitial H in 16 formula units, in the lowest arrangement found, stress-free: M changes", "rutile TiO₂ with n times 1 Be for Ti and 2 interstitial H, in the lowest arrangement found, stress-free: the share changes"], "method": "Plane-wave PAW DFT in VASP 6.6.1 (a patched build, r10), at 0 K and without spin, in a neutral periodic cell, Ti₁₅BeH₂O₃₂. It has a cutoff of 600 eV, mostly the GW potentials, a correction for Pulay stress, and 8 k-points, moved a quarter of a step off Γ. The learned potential PET-MAD relaxed all 294 distinct arrangements of the added and missing atoms. It then searched for distortions from 222 shaken starts, and PBEsol relaxed its lowest 6 minima and went on from the lowest. The arrangements had two searches, of which the second and longer favoured symmetric ones, and replaced the first only if PBEsol put it 3 meV per formula unit lower. Each functional relaxed the atoms and the lattice itself, and went on downhill wherever a vibration at Γ was unstable, alone or with a strain, whose stiffness was taken from the learned potential. So only distortions with this cell's period were tried. Each other phase has its own search and relaxations, in a cell and on a k-mesh of its own. HSE06's energies are for the r²SCAN+rVV10 structures, as PBEsol's on a fine k-mesh plus the hybrid's change from it on a coarse one.", "definitions": "A formula unit is that of the undoped host, TiO₂, with its share of any added or missing atoms. Energies have no zero-point or thermal part, and no surfaces. A cell's framework is the bonds of the cations on Ti's sites, up to 1.3 times each one's mean length. The cell counts as its phase while it keeps most of the ideal framework's bonds, gains few others, and keeps roughly its shape, so it may be tilted, distorted, or rebuilt around a dopant. Coordinations are Hoppe's effective ones.", "known_errors": ["Against measurements, where the first method is judged by marks that were set beforehand.", "The enthalpy from undoped rutile to anatase, brookite and α-PbO₂-type TiO₂, in r²SCAN+rVV10, PBEsol, the LDA and HSE06: 3 changes are off by 169%, 287%, 240% and 305% of their mean size (mark 50%); the sign is right in 0, 0, 0 and 0 of 3 (mark 100%). That misses.", "Every method here puts undoped anatase, brookite and α-PbO₂-type TiO₂ below rutile, though all three are measured to lie above it.", "In four cases, finer k-meshes moved these energies by up to 1.5 meV per formula unit (6% of that difference), and HSE06's by up to 4 meV (1% of that one).", "A doped cell is one arrangement, and not an average over them. So the arrangement, and the cell's shape, can decide the sign of a change, and of a trend with the share.", "The learned potential slightly favours polar forms. Of the first 135 cells that were searched again from another seed, two ended lower, by 1 and 4 meV per formula unit. "], "doubts": ["Some of these results are doubtful; see the notes after them."], "the anatase phase's energy over the rutile one's, in meV per formula unit": {"r²SCAN+rVV10": 28.5, "PBEsol": -20.9, "LDA": 2.2, "HSE06": -50.0, "methods_agree_on_the_sign": "no"}, "changes": {"from": "rutile TiO₂, stress-free", "the anatase phase's energy over the rutile one's, in meV per formula unit": {"r²SCAN+rVV10": 32.8, "PBEsol": 41.9, "LDA": 36.8, "HSE06": 41.3, "methods_agree_on_the_sign": "yes"}}, "each_phase_in_r²SCAN+rVV10": {"rutile": {"space_group": "P1", "a_b_c_A": [4.646, 4.587, 2.94], "volume_per_formula_unit_A3": 31.33, "mean_bond_A_and_coordination": {"Ti": [1.946, 5.7], "Be": [1.636, 3.8], "H": [0.982, 1.0]}, "framework's_bonds": {"ideal": 96, "lost": 3, "new": 1}, "largest_shift_from_an_ideal_site_A": 1.62, "HSE06_gap_eV": 3.56}, "anatase": {"space_group": "P1", "a_b_c_A": [3.771, 3.786, 9.532], "volume_per_formula_unit_A3": 34.01, "mean_bond_A_and_coordination": {"Ti": [1.944, 5.9], "Be": [1.545, 3.0], "H": [0.983, 1.0]}, "framework's_bonds": {"ideal": 96, "lost": 3, "new": 0}, "largest_shift_from_an_ideal_site_A": 1.0, "HSE06_gap_eV": 3.67}}, "notes_on_the_results": {"doubts": ["The rutile cell is partly rebuilt, since its framework has 1 bond that the ideal phase lacks."]}, "run_times": ["a search with the learned potential PET-MAD, 2 runs (50 atoms): 545 to 607 s each on 16 vCPUs (AMD EPYC).", "a search with the learned potential PET-MAD, 2 runs (50 atoms): 516 to 547 s each on 32 vCPUs (AMD EPYC, Intel Xeon).", "PBEsol relaxation in VASP, 14 runs (50 atoms): 257 to 1,174 s each on 32 vCPUs (AMD EPYC, Intel Xeon).", "PBEsol forces on displaced atoms in VASP, 38 runs (50 atoms): 1,054 to 2,728 s each on 32 vCPUs (AMD EPYC, Intel Xeon).", "r²SCAN+rVV10 relaxation in VASP, 4 runs (50 atoms): 908 to 1,607 s each on 32 vCPUs (AMD EPYC, Intel Xeon).", "PBEsol permittivity and Born charges by perturbation theory in VASP, 3 runs (50 atoms): 2,891 to 3,210 s each on 32 vCPUs (AMD EPYC, Intel Xeon).", "r²SCAN+rVV10 forces on displaced atoms in VASP, 22 runs (50 atoms): 951 to 2,212 s each on 32 vCPUs (AMD EPYC).", "r²SCAN+rVV10 relaxation under constant forces in VASP, 4 runs (50 atoms): 1,378 to 2,662 s each on 32 vCPUs (AMD EPYC, Intel Xeon).", "r²SCAN+rVV10 levels on a fine mesh in VASP (50 atoms): 1,799 s on 32 vCPUs (AMD EPYC).", "PBEsol relaxation under constant forces in VASP, 3 runs (50 atoms): 636 to 1,292 s each on 32 vCPUs (AMD EPYC).", "PBEsol levels on a fine mesh in VASP, 3 runs (50 atoms): 871 to 1,139 s each on 32 vCPUs (AMD EPYC).", "LDA relaxation in VASP, 2 runs (50 atoms): 412 to 773 s each on 32 vCPUs (AMD EPYC).", "LDA forces on displaced atoms in VASP, 10 runs (50 atoms): 209 to 2,239 s each on 32 vCPUs (AMD EPYC, Intel Xeon).", "LDA permittivity and Born charges by perturbation theory in VASP (50 atoms): 3,078 s on 32 vCPUs (Intel Xeon).", "LDA relaxation under constant forces in VASP, 2 runs (50 atoms): 794 to 907 s each on 32 vCPUs (AMD EPYC).", "LDA levels on a fine mesh in VASP (50 atoms): 885 s on 32 vCPUs (AMD EPYC).", "HSE06 single point in VASP, 2 runs (50 atoms): 1,324 to 2,185 s each on 32 vCPUs (AMD EPYC, Intel Xeon).", "dielectric-dependent hybrid single point in VASP (50 atoms): 1,659 s on 32 vCPUs (AMD EPYC)."]}